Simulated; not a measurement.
{"formula": "SrCaZnIn", "space_group": "F-43m", "property": "optical response and colour of a metal", "method": {"name": "r²SCAN", "program": "dft", "known_error": "In our tests on 21 metals, its reflectance near 633 nm missed the measured one by 4 percentage points in the median, but by 19 to 28 in copper, TiN and AuAl₂, and in an earlier test by 38 in VN."}, "notes": ["The spectrum is that of independent particles, without local fields or spin–orbit coupling. The free electrons' damping isn't calculated, but taken as 0.1 eV. The transitions between bands are smeared by 0.1 eV, and their lifetimes, which would smooth peaks and dips, are left out.", "A reflectance is a flat surface's at normal incidence, and the colour is that of its mirror reflection in daylight. They and ε are means over polarisations. The film is free-standing and has that mean ε, and the sunlight is AM1.5G. The sphere is far smaller than the wavelength, and a value for a range is a mean over photon energy. The dip is the lowest clear local minimum from 390 to 750 nm, and its place is only rough.", "The lowest plasmon is taken as the first energy at which ε₁ rises through zero with an ε₂ under 2, or under 5 if that zero is sharp. The strongest peak of energy loss can lie far higher. Over 8 eV ε₁ often grazes zero, so the plasmon can be many eV wide, and another zero could have counted. Its energy hasn't been tested against measurement."], "structure": {"cell": {"a": 7.751}, "sites": [["Sr", "4a", 0, 0, 0], ["Ca", "4b", 0.5, 0.5, 0.5], ["Zn", "4c", 0.25, 0.25, 0.25], ["In", "4d", 0.75, 0.75, 0.75]], "relaxed_in": "r²SCAN", "starting_structure": "a calculated one from the Alexandria database"}, "values": {"unscreened_plasma_energy_of_free_electrons_eV": 4.98, "lowest_plasmon_eV": 10.58, "interband_onset_eV": null, "reflectance_percent": {"450 nm": 64, "550 nm": 58, "633 nm": 54, "650 nm": 55}, "permittivity_at_633_nm": {"ε1": -4.3, "ε2": 12}, "dip_in_reflectance": {"wavelength_nm": 610, "reflectance_percent": 52}, "interband_ε2": {"0.5 eV": 41, "0.75 eV": 23, "1 eV": 14, "1.25 eV": 14, "1.5 eV": 15, "2 eV": 12, "3 eV": 5.3, "5 eV": 5.4}, "plasmonic_quality_−ε1/ε2_at_633_nm": 0.35, "colour_CIELAB": {"L*": 80, "a*": -2, "b*": -6, "C*": 6}, "sunlight_absorbed_by_an_opaque_piece_percent": 36, "daylight_through_a_10_nm_film_percent": 31, "absorption_of_a_small_sphere_in_water_um2_per_um3": {"400 to 700 nm": 26, "700 to 1350 nm": 8.0}, "mean_interband_ε2_from_800_to_2500_nm": 19}, "ground_state": {"method": "r²SCAN", "program": "dft", "energy_above_hull_meV_per_atom": 57, "magnetic_order": "none"}, "notes_on_the_results": {"notes": ["With the transitions between bands, the lowest plasmon lies at 10.58 eV, where the mean ε₁ rises through zero and ε₂, with the free electrons' part, is 0.36.", "Up to 8 eV, the mean ε₂ of the transitions between bands has a local peak of 5.6 at 4.9 eV. It is already over 1 at 0.3 eV, the lowest energy that is looked at, so no onset is given. A clear window, in which it stays under 1 just above the plasmon, is looked for only where the plasmon lies under 5 eV.", "Between 0.5 and 5 eV, a small sphere of it in water absorbs with its most prominent peak at 3.67 eV, where its cross-section for each volume is 97 μm² per μm³ and ε is −2.4 + 3.7i. The sphere's plasmon needs ε₁ near −3.5 and a small ε₂."]}, "run_times": {"this_property": ["r²SCAN single point with independent-particle optics (4 atoms, 8×8×8 k-mesh, 66 bands, k·p interpolation between the k-points): 29 s on 4 vCPUs (AMD EPYC)."]}}